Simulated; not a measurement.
{"formula": "Ca4Al6O12S", "space_group": "I-43m", "property": "Seebeck coefficient against doping and temperature", "of": {"carriers": "holes"}, "method": {"name": "Boltzmann equation at a constant relaxation time, on HSE06's bands with spin–orbit coupling, as our own script fitted them to its levels and r²SCAN's", "program": "The DFT code and BoltzTraP2 26.3.1"}, "notes": ["BoltzTraP2 interpolated the bands from 26 k-points that symmetry leaves distinct, and misses further points near the edges by about 1 meV.", "Each mass is that of one parabolic band with as many holes and the same conductivity or Seebeck coefficient.", "While one sign of carrier conducts, the coefficient depends on how the relaxation time changes with energy, and not on its length. The second set of values has scattering in proportion to the density of states, which in doped crystals missed measurements by more, nearly always falling short, and sometimes had the wrong sign.", "Doping only moves the Fermi level in the static crystal's bands, which is crude at 10²¹ per cm³. Phonon drag and polarons are left out, and whether the crystal can be so doped or so heated isn't calculated.", "The remaining notes are on the crystal's structure and ground state.", "The gap in r²SCAN is typically 20 to 30% too narrow, by our tests."], "caution": "Some of these results are doubtful; see the notes after them.", "structure": {"cell": {"a": 9.023}, "sites": [["Ca", "8c", 0.1777, 0.1777, 0.1777], ["Al", "12d", 0.25, 0.5, 0], ["O", "24g", 0.1461, 0.1461, 0.4253], ["S", "2a", 0, 0, 0]], "relaxed_in": "r²SCAN", "starting_structure": "a calculated one from the Materials Project"}, "values": {"net_doping_per_cm3": [1e+18, 1e+19, 1e+20, 1e+21], "seebeck_coefficient_microvolt_per_K": {"300 K": [805, 607, 408, 204], "600 K": [823, 624, 425, 222], "900 K": [829, 630, 431, 228]}, "seebeck_coefficient_with_scattering_by_density_of_states_microvolt_per_K": {"300 K": [839, 641, 442, 243], "600 K": [856, 657, 459, 257], "900 K": [859, 660, 462, 260]}, "conductivity_over_relaxation_time_1e18_per_ohm_m_s": {"300 K": [7.9e-05, 0.00079, 0.0079, 0.072], "600 K": [3.9e-05, 0.00039, 0.0039, 0.036], "900 K": [2.6e-05, 0.00026, 0.0026, 0.024]}, "fermi_level_below_the_valence_band_top_eV": {"300 K": [-0.22, -0.17, -0.11, -0.04], "600 K": [-0.47, -0.35, -0.23, -0.11], "900 K": [-0.72, -0.54, -0.36, -0.18]}, "conductivity_mass_in_electron_masses": {"300 K": [350, 360, 360, 390], "600 K": [720, 720, 730, 780], "900 K": [1100, 1100, 1100, 1200]}, "seebeck_mass_in_electron_masses": {"300 K": [11, 11, 11, 9.9], "600 K": [6.4, 6.4, 6.3, 5.8], "900 K": [4.5, 4.5, 4.4, 4.1]}, "highest_power_factor_over_relaxation_time_1e10_W_per_m_K2_s": {"300 K": 0.3, "600 K": 0.18, "900 K": 0.13}, "doping_at_that_power_factor_per_cm3": {"300 K": 1e+21, "600 K": 1e+21, "900 K": 1e+21}, "seebeck_coefficient_at_that_power_factor_microvolt_per_K": {"300 K": 204, "600 K": 222, "900 K": 228}, "gap_of_these_bands_eV": 4.93}, "ground_state": {"method": "r²SCAN", "program": "dft", "energy_above_hull_meV_per_atom": 11, "magnetic_order": "none"}, "notes_on_the_results": {"notes": ["The holes are so heavy that they may hop rather than move in bands, which the calculation assumes.", "The bands are r²SCAN's, corrected by a fit to HSE06's own levels at 29 k-points. Near the edges the fit misses a point that is left out of it by about 1 meV, on average.", "The bands have a gap of 4.93 eV, against a gap of 4.23 eV in r²SCAN with spin–orbit coupling.", "Within 0.3 eV of their top, the valence bands have maxima at Γ (one valley, shared by 2 bands) and at Γ (one valley, 0.06 eV lower).", "The highest power factor is sought among the dopings of 10¹⁷ to 10²¹ per cm³ that give the coefficient the carriers' own sign, and leave the Fermi level within 0.5 eV of the gap. At 300, 600 and 900 K it is still rising at one of those limits."], "on_the_method": {"known_error": "In our only tests with gaps over 1 eV in r²SCAN, on three oxides and TiCoSb, whose gaps reach 2.2 eV, it fell short of all 14 measured coefficients, typically by a third."}}, "run_times": {"this_property": ["r²SCAN+SOC single point with band energies, 4 runs (23 atoms, 3×3×3 k-mesh): from 13 s (bands at 4 k-points) to 35 s (bands at 28 k-points) on 16 vCPUs (AMD EPYC), summing to 85 s.", "Gaussian-process model of a hybrid's correction to the bands, 3 runs: 1 s each on 4 vCPUs (AMD EPYC), summing to 3 s.", "HSE06+SOC single point with band energies, 3 runs (23 atoms, 3×3×3 k-mesh, light settings): from 2.8 min (bands at 7 k-points) to 3.3 min (bands at 9 k-points) on 32 vCPUs (AMD EPYC), summing to 9.1 min.", "BoltzTraP2, band interpolation and Boltzmann transport (23 atoms, 14 bands, 26 irreducible k-points): 3 s on 4 vCPUs (AMD EPYC).", "BoltzTraP2, band interpolation and search for valleys (23 atoms, 14 bands, 26 irreducible k-points): 2 s on 4 vCPUs (AMD EPYC).", "Together these used 5.2 vCPU-hours."]}}